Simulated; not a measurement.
{"formula": "BaTi2O5", "space_group": "C2/m", "property": "infrared spectrum", "method": {"name": "r²SCAN, from the harmonic vibrations at Γ and the Born charges", "program": "dft", "known_error": "In our tests of r²SCAN on 200 measured infrared and Raman lines of 41 crystals, half of the frequencies were within 1.6% and nine in ten within 7%, soft ones worst, but no intensity was compared with a measurement."}, "notes": ["By symmetry, the optical modes are 22Ag + 11Bg, seen in Raman spectra alone; and 12Au + 24Bu, seen in infrared spectra alone.", "The lines are at their harmonic, transverse frequencies, and a negative one is imaginary. Stability away from Γ wasn't calculated. Only some are described one by one, mostly the strongest. Intensities are areas, averaged over directions and for a mole of the formula as it's written. A relative one has the largest as 100, and is null where symmetry forbids the line. Brackets give the direction of the field that is absorbed. Only the main shares of the kinetic energy are given. A line with no motion named may still stretch bonds.", "The remaining notes are on the crystal's structure and ground state.", "A measured crystal that otherwise matches it is reported with a distortion to a lower symmetry, which the calculated one lacks.", "A real form can lie above another if it is made at high pressure or temperature. DFT can also misrank two forms, as r²SCAN puts rutile above anatase, and hcp Co above bcc.", "The gap in r²SCAN is typically 20 to 30% too narrow, by our tests."], "caution": "Some of these results are doubtful; see the notes after them.", "structure": {"cell": {"a": 16.939, "b": 3.885, "c": 9.524, "beta": 103.04}, "sites": [["Ba", "2a", 0, 0, 0], ["Ba", "4i", 0.1312, 0, 0.4843], ["Ti", "4i", 0.2945, 0, 0.1268], ["Ti", "4i", 0.333, 0, 0.8031], ["Ti", "4i", 0.4617, 0, 0.2907], ["O", "2d", 0, 0.5, 0.5], ["O", "4i", 0.0344, 0, 0.7085], ["O", "4i", 0.1756, 0, 0.1619], ["O", "4i", 0.2353, 0, 0.8995], ["O", "4i", 0.2887, 0, 0.622], ["O", "4i", 0.3479, 0, 0.3133], ["O", "4i", 0.3923, 0, 0.0747], ["O", "4i", 0.4417, 0, 0.7882]], "relaxed_in": "r²SCAN", "starting_structure": "a calculated one from the Materials Project"}, "values": {"infrared_active_lines": 36, "strongest_line_cm-1": null, "as_calculated_for_the_unstable_structure": {"strongest_line_cm-1": null, "its_intensity_km_per_mol": null, "total_intensity_km_per_mol": 12754, "highest_polar_longitudinal_frequency_cm-1": 890, "lines": [{"frequency_cm-1": -239, "symmetry": "Au (∥ b)", "relative_intensity": 100, "raman_active": false, "kinetic_energy": "Ti 63%, O 37%", "motion": "stretches Ti–O"}, {"frequency_cm-1": -220, "symmetry": "Bg", "relative_intensity": null, "raman_active": true, "kinetic_energy": "Ti 77%, O 23%", "motion": "stretches Ti–O"}, {"frequency_cm-1": 173, "symmetry": "Au (∥ b)", "relative_intensity": 23, "raman_active": false, "kinetic_energy": "O 50%, Ti 44%"}, {"frequency_cm-1": 291, "symmetry": "Au (∥ b)", "relative_intensity": 21, "raman_active": false, "kinetic_energy": "O 85%"}, {"frequency_cm-1": 306, "symmetry": "Bu (⊥ b)", "relative_intensity": 37, "raman_active": false, "kinetic_energy": "O 66%, Ti 33%"}, {"frequency_cm-1": 328, "symmetry": "Bu (⊥ b)", "relative_intensity": 27, "raman_active": false, "kinetic_energy": "O 73%, Ti 27%"}, {"frequency_cm-1": 385, "symmetry": "Au (∥ b)", "relative_intensity": 33, "raman_active": false, "kinetic_energy": "O 94%", "motion": "stretches Ti–O"}, {"frequency_cm-1": 422, "symmetry": "Bu (⊥ b)", "relative_intensity": 18, "raman_active": false, "kinetic_energy": "O 54%, Ti 44%"}, {"frequency_cm-1": 691, "symmetry": "Bu (⊥ b)", "relative_intensity": 29, "raman_active": false, "kinetic_energy": "O 91%", "motion": "stretches Ti–O"}, {"frequency_cm-1": 888, "symmetry": "Ag", "relative_intensity": null, "raman_active": true, "kinetic_energy": "O 77%, Ti 23%", "motion": "stretches Ti–O"}], "all_absorbing_lines_cm-1": [-239, 61, 84, 98, 110, 115, 128, 147, 155, 173, 173, 199, 230, 262, 268, 272, 291, 306, 317, 328, 328, 349, 357, 385, 398, 422, 457, 458, 497, 538, 544, 587, 644, 691, 754, 836], "their_relative_intensities": [100, 18, 3, 0, 4, 17, 0, 7, 4, 23, 2, 0, 6, 6, 1, 5, 21, 37, 10, 2, 27, 10, 0, 33, 2, 18, 9, 10, 1, 17, 2, 16, 14, 29, 0, 15]}}, "ground_state": {"method": "r²SCAN", "program": "dft", "energy_above_hull_meV_per_atom": 8, "magnetic_order": "none"}, "notes_on_the_results": {"notes": ["The mode at 239i cm⁻¹ would give the strongest line if its frequency were real. No line or strength counts as a value, since the structure is unstable.", "The Born charges, as means over directions and each element's atoms, are 2.88 for Ba, 5.44 for Ti and −2.75 for O.", "An imaginary frequency means that in r²SCAN the crystal would distort along that vibration. Moving the atoms along the vibration at 239i cm⁻¹ would lower the space group to C2.", "The remaining notes are on the crystal's structure and ground state.", "Another structure of this formula, one from the Materials Project in space group Pnma, lies 6 meV per atom below the crystal."]}, "run_times": {"this_property": ["r²SCAN DFPT Γ-point phonons, permittivity and Born charges with their ground state (24 atoms, 60 k-points, 80-point k-mesh for the field's response in a reduced basis): 40 min on 16 vCPUs (Intel Xeon)."]}}